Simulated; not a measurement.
{"material": "ZrIr₃ on 6H-SiC(0001)", "family": "contacts to silicon carbide", "design": {"semiconductor": "6H-SiC", "face": "(0001)", "contact": "ZrIr3"}, "name": "ZrIr₃ on 6H-SiC(0001)", "semiconductor": "6H-SiC", "semiconductor_face": "(0001)", "contact": "ZrIr3", "contact_structure": "relaxed from COD 1523584", "contact_space_group": "Pm-3m", "spin": "none, so any magnetic order is left out", "terminating_element": null, "segregated_element": null, "method": "Periodic cells of alternating semiconductor and contact, each with two interfaces and its own orientation of the contact, which takes the strain. The learned potential PET-MAD chose each cell's endings and arrangement. Our DFT code then relaxed all but the semiconductor's middle in r²SCAN (PAW, 480 eV). A barrier joins r²SCAN's Fermi level to the bulk's HSE06 band edges through the electrostatic potential in that middle, with spin–orbit coupling in the valence edge. It is the named face's, and the interface energy is the mean of that face's and the opposite one's. The interface energy is against the bulk semiconductor and the strained contact, whose strain energy is the learned potential's, at the chemical potentials given, which are in the middle of any range that is left free, and against the pure element for any added atoms. That with no reservoir has each cell at the potentials that favour it least, of those that the two crystals allow. A relaxation has settled once its forces are under 0.12 eV/Å and the next step promises under 0.03 eV, or once they are under 0.35 eV/Å and two steps have gained under 0.03 eV.", "check_against_measurements": {"summary": "This method failed its comparison with measurements on such contacts. Against 8 published barriers of cleanly laid or reacted contacts on bare 6H-SiC, it was 0.39 eV off (root mean square), and 0.18 eV too high on average. Seven more, on oxygen-covered 3C-SiC, were 0.71 eV too low. Over all 15, the difference between two contacts was 0.51 eV off, which is worse than the 0.41 eV of predicting none, and had the right sign in only 12 of 23 pairs that differ by 0.2 eV or more. Most compounds, and interface energies, are unchecked. The calculated gaps are 0.11 to 0.14 eV under the measured ones in Hara's thesis (Kyoto University). So these values are this method's, and aren't known to be a real contact's.", "properties": {}}, "notes": ["on this polar face the barrier is rough, as the potential's slope in the semiconductor's middle is followed in a straight line to the face", "every interface is clean and at 0 K; the search lets the outer 3 to 4 Å of each crystal mix, which for a reactive metal can take up most or all of the contact, as that may be only 11 Å thick", "the search is short and can miss the lowest arrangement, and the barriers have no image lowering or band bending", "the k-mesh is shifted to leave out the zone's centre, so states at a band's very edge aren't sampled; a negative barrier means that the Fermi level lies in the band, and its size is rough", "VASP supplied the band edges' small steps from the k-mesh to the true extrema, and the spin–orbit shift", "the search could add or remove outer atoms, so the element that meets the contact needn't be the one that usually ends this face"], "caution": "Some of these results are doubtful; see the notes after them.", "electron_barrier_eV": 1.02, "hole_barrier_eV": 1.88, "hse06_band_gap_eV": 2.91, "interface_energy_J_per_m2": 1.26, "interface_energy_with_no_reservoir_J_per_m2": 1.73, "values_are": "means over the cells", "cells_without_a_result": 0, "barrier_standard_error_eV": 0.27, "barrier_standard_error_is": "from these cells' scatter", "chemical_potentials_against_the_elements_eV": {"Si": -0.36, "C": -0.36, "Zr": -1.61, "Ir": -0.54}, "cells": [{"contact_face": "(100)", "contact_strains_percent": [-1.0, -4.7], "area_angstrom2": 73.8, "formula": "C72Ir59Si82Zr19", "electron_barrier_eV": 1.29, "hole_barrier_eV": 1.62, "interface_energy_J_per_m2": 1.24, "rough_electron_barrier_at_the_opposite_face_eV": 0.86, "k_mesh": [6, 2, 1], "largest_force_eV_per_angstrom": 0.076, "relaxation_settled": true, "thickest_mixed_layer_angstrom": 0.7, "contact_atoms": 78, "contact_atoms_over_3.6_angstrom_from_the_semiconductors": 50, "structure_from_the_learned_potential": {"lattice_angstrom": [[0.0, 5.329, 0.0], [-13.845, -2.664, 0.0], [3.689, 1.468, 38.144]], "species": ["Ir", "Zr", "Ir", "Ir", "Zr", "Zr", "Ir", "Ir", "Zr", "Zr", "Ir", "Ir", "Ir", "Ir", "Ir", "Ir", "Ir", "Ir", "Ir", "Si", "Si", "Si", "Si", "Si", "Si", "Si", "Si", "Si", "C", "C", "C", "C", "C", "C", "C", "C", "C", "Si", "Si", "Si", "Si", "Si", "Si", "Si", "Si", "Si", "C", "C", "C", "C", "C", "C", "C", "C", "C", "Si", "Si", "Si", "Si", "Si", "Si", "Si", "Si", "Si", "C", "C", "C", "C", "C", "C", "C", "C", "C", "Si", "Si", "Si", "Si", "Si", "Si", "Si", "Si", "Si", "C", "C", "C", "C", "C", "C", "C", "C", "C", "Si", "Si", "Si", "Si", "Si", "Si", "Si", "Si", "Si", "C", "C", "C", "C", "C", "C", "C", "C", "C", "Si", "Si", "Si", "Si", "Si", "Si", "Si", "Si", "Si", "C", "C", "C", "C", "C", "C", "C", "C", "C", "Si", "Si", "Si", "Si", "Si", "Si", "Si", "Si", "Si", "C", "C", "C", "C", "C", "C", "C", "C", "C", "Si", "Si", "Si", "Si", "Si", "Si", "Si", "Si", "Si", "C", "C", "C", "C", "C", "C", "C", "C", "C", "Si", "Si", "Si", "Si", "Si", "Si", "Si", "Si", "Si", "Ir", "Ir", "Ir", "Ir", "Ir", "Zr", "Zr", "Zr", "Zr", "Si", "Ir", "Ir", "Ir", "Ir", "Ir", "Ir", "Ir", "Ir", "Ir", "Ir", "Zr", "Zr", "Zr", "Zr", "Zr", "Ir", "Ir", "Ir", "Ir", "Ir", "Ir", "Ir", "Ir", "Ir", "Ir", "Ir", "Ir", "Ir", "Ir", "Ir", "Zr", "Zr", "Zr", "Zr", "Zr", "Ir", "Ir", "Ir", "Ir", "Ir", "Ir", "Ir", "Ir", "Ir", "Ir", "Ir", "Ir", "Ir", "Ir", "Ir"], "cartesian_positions_angstrom": [[-0.004, 4.122, -13.436], [-0.003, 1.472, -13.454], [-11.091, -1.03, -13.32], [-2.759, 1.64, -13.321], [-8.333, -1.065, -13.31], [-5.515, 1.6, -13.309], [-8.306, 1.62, -13.237], [-5.54, -1.044, -13.237], [-2.737, 4.329, -13.298], [-11.115, 1.659, -13.297], [-4.139, 2.927, -11.26], [-9.709, 0.262, -11.258], [-1.348, 2.829, -11.243], [-12.504, 0.152, -11.24], [-6.946, 2.961, -11.098], [-6.902, 0.298, -11.101], [-13.837, 2.586, -11.08], [-3.942, 0.282, -11.021], [-9.904, 2.945, -11.026], [-1.922, 4.673, -9.888], [-11.913, 1.996, -9.887], [-5.608, 1.64, -9.714], [-8.237, -1.025, -9.714], [-5.263, 4.294, -9.712], [-8.586, 1.632, -9.711], [-2.814, 1.803, -9.687], [-11.029, -0.864, -9.688], [-0.01, 1.734, -9.665], [-1.61, 4.472, -7.948], [-12.234, 1.805, -7.949], [-4.732, 4.39, -7.865], [-9.114, 1.725, -7.865], [-6.06, 1.726, -7.857], [-7.786, -0.938, -7.856], [-10.8, -0.869, -7.835], [-3.048, 1.796, -7.835], [-0.002, 1.815, -7.83], [-13.845, -2.664, -7.316], [-3.135, -0.005, -7.266], [-10.712, 2.66, -7.264], [-6.214, -0.033, -7.218], [-12.308, 0.043, -7.228], [-7.632, 2.632, -7.218], [-1.54, 2.708, -7.227], [-4.594, 2.653, -7.189], [-9.253, -0.012, -7.189], [-12.309, 0.014, -5.346], [-9.238, -0.004, -5.321], [-10.75, 2.662, -5.365], [-6.177, -0.008, -5.337], [-7.67, 2.657, -5.337], [-3.098, -0.002, -5.365], [-4.609, 2.66, -5.321], [-0.001, -0.004, -5.394], [-1.539, 2.679, -5.345], [-0.001, 1.777, -4.728], [-10.774, -0.89, -4.712], [-12.305, 1.786, -4.726], [-7.699, -0.896, -4.702], [-9.223, 1.775, -4.71], [-4.623, 4.44, -4.71], [-6.148, 1.768, -4.702], [-1.541, 4.451, -4.726], [-3.072, 1.775, -4.712], [0.0, 1.776, -2.831], [-10.768, -0.888, -2.831], [-12.307, 1.776, -2.831], [-7.692, -0.888, -2.831], [-9.23, 1.776, -2.831], [-4.615, 4.441, -2.831], [-6.153, 1.776, -2.831], [-1.538, 4.441, -2.831], [-3.077, 1.776, -2.831], [-1.538, 0.888, -2.204], [-12.307, -1.776, -2.204], [0.0, 3.553, -2.204], [-9.23, -1.776, -2.204], [-10.768, 0.888, -2.204], [-6.153, 3.553, -2.204], [-7.692, 0.888, -2.204], [-3.077, 3.553, -2.204], [-4.615, 0.888, -2.204], [-1.538, 0.888, -0.317], [-12.307, -1.776, -0.317], [0.0, 3.553, -0.317], [-9.23, -1.776, -0.317], [-10.768, 0.888, -0.317], [-6.153, 3.553, -0.317], [-7.692, 0.888, -0.317], [-3.077, 3.553, -0.317], [-4.615, 0.888, -0.317], [-12.307, 0.0, 0.314], [-9.23, 0.0, 0.314], [-10.768, 2.664, 0.314], [-6.153, 0.0, 0.314], [-7.692, 2.664, 0.314], [-3.077, 0.0, 0.314], [-4.615, 2.664, 0.314], [0.0, 0.0, 0.314], [-1.538, 2.664, 0.314], [-12.307, 0.0, 2.206], [-9.23, 0.0, 2.206], [-10.768, 2.664, 2.206], [-6.153, 0.0, 2.206], [-7.692, 2.664, 2.206], [-3.077, 0.0, 2.206], [-4.615, 2.664, 2.206], [0.0, 0.0, 2.206], [-1.538, 2.664, 2.206], [-1.538, 0.888, 2.831], [-12.307, -1.776, 2.831], [0.0, 3.553, 2.831], [-9.23, -1.776, 2.831], [-10.768, 0.888, 2.831], [-6.153, 3.553, 2.831], [-7.692, 0.888, 2.831], [-3.077, 3.553, 2.831], [-4.615, 0.888, 2.831], [-1.541, 0.883, 4.724], [-12.312, -1.767, 4.716], [-0.005, 3.55, 4.715], [-9.225, -1.779, 4.715], [-10.764, 0.898, 4.716], [-6.16, 3.552, 4.721], [-7.689, 0.883, 4.724], [-3.07, 3.553, 4.721], [-4.614, 0.89, 4.729], [-0.013, 1.776, 5.353], [-10.759, -0.881, 5.324], [-12.316, 1.783, 5.324], [-7.698, -0.892, 5.362], [-9.217, 1.776, 5.352], [-4.615, 4.432, 5.338], [-6.158, 1.78, 5.355], [-1.531, 4.437, 5.362], [-3.072, 1.781, 5.355], [-12.324, 1.784, 7.194], [-10.751, -0.881, 7.194], [-4.615, 4.415, 7.214], [-6.166, 1.781, 7.25], [-3.065, 1.782, 7.251], [-0.019, 1.784, 7.253], [-9.21, 1.784, 7.252], [-1.524, 4.445, 7.271], [-7.706, -0.883, 7.27], [-10.781, 2.662, 7.784], [-12.293, -0.001, 7.785], [-3.092, -0.007, 7.833], [-6.139, -0.007, 7.834], [-4.616, 2.635, 7.876], [-13.827, -2.646, 7.903], [-9.249, 0.019, 7.902], [-7.684, 2.684, 7.934], [-1.546, 2.682, 7.933], [-10.82, 2.627, 9.62], [-12.254, -0.037, 9.622], [-6.104, -0.036, 9.684], [-3.127, -0.038, 9.683], [-4.616, 2.56, 9.785], [-13.799, -2.613, 9.855], [-9.277, 0.051, 9.853], [-7.682, 2.72, 9.911], [-1.549, 2.721, 9.911], [-10.8, -1.021, 10.382], [-12.272, 1.645, 10.385], [-4.615, 4.333, 10.391], [-13.754, -0.742, 10.436], [-9.321, 1.921, 10.437], [-7.653, -0.703, 10.456], [-1.577, 4.626, 10.457], [-3.072, 1.654, 10.477], [-6.158, 1.655, 10.481], [-4.614, 3.445, 12.641], [-12.878, 0.373, 12.611], [-10.203, 3.033, 12.612], [-7.083, 0.313, 12.647], [-2.148, 0.308, 12.649], [-1.76, 2.947, 12.683], [-7.476, 2.95, 12.681], [-9.943, 0.345, 12.718], [-13.141, -2.317, 12.713], [-4.616, 0.412, 13.254], [-11.55, -0.965, 14.61], [-11.532, 1.7, 14.612], [-5.974, 1.774, 14.678], [-3.258, 1.773, 14.678], [-0.506, 4.347, 14.677], [-8.728, -0.983, 14.68], [-8.736, 1.69, 14.689], [-0.498, 1.69, 14.691], [-6.011, -0.947, 14.794], [-3.222, 4.382, 14.796], [-10.182, 0.366, 16.7], [-7.377, 3.044, 16.792], [-1.862, 3.046, 16.794], [-12.906, -2.296, 16.704], [-4.615, 0.405, 16.774], [-10.142, 3.032, 16.679], [-7.389, 0.382, 16.71], [-1.845, 0.384, 16.713], [-12.946, 0.369, 16.681], [-4.615, 3.062, 16.767], [-8.786, 1.707, 18.737], [-5.992, -0.942, 18.774], [-0.467, 4.386, 18.743], [-11.545, -0.96, 18.721], [-3.228, 1.719, 18.784], [-11.544, 1.704, 18.717], [-8.774, -0.946, 18.738], [-3.234, 4.391, 18.786], [-0.458, 1.714, 18.747], [-5.997, 1.713, 18.773], [-10.164, 0.376, 20.75], [-7.384, 3.041, 20.756], [-1.847, 3.066, 20.799], [-12.936, -2.29, 20.752], [-4.619, 0.4, 20.817], [-10.163, 3.039, 20.754], [-7.384, 0.376, 20.773], [-1.85, 0.399, 20.81], [-12.938, 0.375, 20.763], [-4.613, 3.061, 20.816], [-8.757, 1.694, 22.758], [-6.003, -0.939, 22.829], [-0.451, 4.405, 22.833], [-11.562, -0.974, 22.761], [-3.238, 1.747, 22.846], [-11.562, 1.694, 22.758], [-8.756, -0.974, 22.763], [-3.224, 4.41, 22.847], [-0.466, 1.728, 22.827], [-6.019, 1.74, 22.837]]}, "structure_relaxed_in_r2scan": {"lattice_angstrom": [[0.0, 5.329, 0.0], [-13.845, -2.664, 0.0], [3.689, 1.446, 38.188]], "species": ["Ir", "Zr", "Ir", "Ir", "Zr", "Zr", "Ir", "Ir", "Zr", "Zr", "Ir", "Ir", "Ir", "Ir", "Ir", "Ir", "Ir", "Ir", "Ir", "Si", "Si", "Si", "Si", "Si", "Si", "Si", "Si", "Si", "C", "C", "C", "C", "C", "C", "C", "C", "C", "Si", "Si", "Si", "Si", "Si", "Si", "Si", "Si", "Si", "C", "C", "C", "C", "C", "C", "C", "C", "C", "Si", "Si", "Si", "Si", "Si", "Si", "Si", "Si", "Si", "C", "C", "C", "C", "C", "C", "C", "C", "C", "Si", "Si", "Si", "Si", "Si", "Si", "Si", "Si", "Si", "C", "C", "C", "C", "C", "C", "C", "C", "C", "Si", "Si", "Si", "Si", "Si", "Si", "Si", "Si", "Si", "C", "C", "C", "C", "C", "C", "C", "C", "C", "Si", "Si", "Si", "Si", "Si", "Si", "Si", "Si", "Si", "C", "C", "C", "C", "C", "C", "C", "C", "C", "Si", "Si", "Si", "Si", "Si", "Si", "Si", "Si", "Si", "C", "C", "C", "C", "C", "C", "C", "C", "C", "Si", "Si", "Si", "Si", "Si", "Si", "Si", "Si", "Si", "C", "C", "C", "C", "C", "C", "C", "C", "C", "Si", "Si", "Si", "Si", "Si", "Si", "Si", "Si", "Si", "Ir", "Ir", "Ir", "Ir", "Ir", "Zr", "Zr", "Zr", "Zr", "Si", "Ir", "Ir", "Ir", "Ir", "Ir", "Ir", "Ir", "Ir", "Ir", "Ir", "Zr", "Zr", "Zr", "Zr", "Zr", "Ir", "Ir", "Ir", "Ir", "Ir", "Ir", "Ir", "Ir", "Ir", "Ir", "Ir", "Ir", "Ir", "Ir", "Ir", "Zr", "Zr", "Zr", "Zr", "Zr", "Ir", "Ir", "Ir", "Ir", "Ir", "Ir", "Ir", "Ir", "Ir", "Ir", "Ir", "Ir", "Ir", "Ir", "Ir"], "cartesian_positions_angstrom": [[0.0, 4.135, -13.433], [-0.0, 1.493, -13.453], [-11.089, -1.038, -13.308], [-2.759, 1.626, -13.309], [-8.326, -1.067, -13.331], [-5.519, 1.597, -13.331], [-8.302, 1.614, -13.234], [-5.541, -1.051, -13.231], [-2.739, 4.304, -13.324], [-11.105, 1.643, -13.327], [-4.155, 2.908, -11.261], [-9.691, 0.243, -11.261], [-1.347, 2.831, -11.226], [-12.5, 0.182, -11.233], [-6.952, 2.952, -11.101], [-6.894, 0.287, -11.105], [-13.854, 2.654, -11.083], [-3.952, 0.256, -11.046], [-9.892, 2.921, -11.052], [-1.89, 4.677, -9.891], [-11.964, 2.024, -9.893], [-5.627, 1.638, -9.719], [-8.22, -1.025, -9.72], [-5.226, 4.284, -9.704], [-8.623, 1.622, -9.704], [-2.826, 1.784, -9.709], [-11.024, -0.882, -9.712], [0.009, 1.776, -9.662], [-1.604, 4.47, -7.945], [-12.24, 1.802, -7.946], [-4.73, 4.39, -7.856], [-9.119, 1.726, -7.858], [-6.063, 1.731, -7.857], [-7.784, -0.934, -7.858], [-10.796, -0.872, -7.846], [-3.048, 1.79, -7.844], [-0.001, 1.822, -7.824], [-13.843, -2.657, -7.317], [-3.128, -0.005, -7.268], [-10.719, 2.662, -7.268], [-6.211, -0.027, -7.218], [-12.302, 0.04, -7.234], [-7.637, 2.636, -7.219], [-1.544, 2.707, -7.235], [-4.593, 2.649, -7.193], [-9.252, -0.015, -7.193], [-12.307, 0.013, -5.342], [-9.24, -0.005, -5.318], [-10.75, 2.66, -5.36], [-6.176, -0.006, -5.332], [-7.669, 2.659, -5.333], [-3.096, -0.004, -5.361], [-4.606, 2.659, -5.318], [-0.001, -0.003, -5.387], [-1.54, 2.677, -5.344], [-0.001, 1.78, -4.733], [-10.774, -0.891, -4.717], [-12.306, 1.782, -4.729], [-7.698, -0.894, -4.705], [-9.223, 1.774, -4.714], [-4.622, 4.438, -4.714], [-6.148, 1.77, -4.705], [-1.54, 4.447, -4.728], [-3.071, 1.773, -4.716], [0.0, 1.776, -2.831], [-10.768, -0.888, -2.831], [-12.307, 1.776, -2.831], [-7.692, -0.888, -2.831], [-9.23, 1.776, -2.831], [-4.615, 4.441, -2.831], [-6.153, 1.776, -2.831], [-1.538, 4.441, -2.831], [-3.077, 1.776, -2.831], [-1.538, 0.888, -2.204], [-12.307, -1.776, -2.204], [0.0, 3.553, -2.204], [-9.23, -1.776, -2.204], [-10.768, 0.888, -2.204], [-6.153, 3.553, -2.204], [-7.692, 0.888, -2.204], [-3.077, 3.553, -2.204], [-4.615, 0.888, -2.204], [-1.538, 0.888, -0.317], [-12.307, -1.776, -0.317], [0.0, 3.553, -0.317], [-9.23, -1.776, -0.317], [-10.768, 0.888, -0.317], [-6.153, 3.553, -0.317], [-7.692, 0.888, -0.317], [-3.077, 3.553, -0.317], [-4.615, 0.888, -0.317], [-12.307, 0.0, 0.314], [-9.23, 0.0, 0.314], [-10.768, 2.664, 0.314], [-6.153, 0.0, 0.314], [-7.692, 2.664, 0.314], [-3.077, 0.0, 0.314], [-4.615, 2.664, 0.314], [0.0, 0.0, 0.314], [-1.538, 2.664, 0.314], [-12.307, 0.0, 2.206], [-9.23, 0.0, 2.206], [-10.768, 2.664, 2.206], [-6.153, 0.0, 2.206], [-7.692, 2.664, 2.206], [-3.077, 0.0, 2.206], [-4.615, 2.664, 2.206], [0.0, 0.0, 2.206], [-1.538, 2.664, 2.206], [-1.538, 0.888, 2.831], [-12.307, -1.776, 2.831], [0.0, 3.553, 2.831], [-9.23, -1.776, 2.831], [-10.768, 0.888, 2.831], [-6.153, 3.553, 2.831], [-7.692, 0.888, 2.831], [-3.077, 3.553, 2.831], [-4.615, 0.888, 2.831], [-1.543, 0.891, 4.72], [-12.311, -1.761, 4.712], [-0.006, 3.556, 4.709], [-9.225, -1.774, 4.709], [-10.764, 0.903, 4.712], [-6.16, 3.56, 4.716], [-7.687, 0.891, 4.72], [-3.071, 3.56, 4.716], [-4.615, 0.897, 4.727], [-0.014, 1.784, 5.35], [-10.758, -0.876, 5.325], [-12.318, 1.789, 5.324], [-7.7, -0.883, 5.359], [-9.217, 1.784, 5.351], [-4.616, 4.438, 5.338], [-6.157, 1.791, 5.355], [-1.531, 4.446, 5.358], [-3.073, 1.792, 5.355], [-12.323, 1.796, 7.187], [-10.753, -0.868, 7.188], [-4.616, 4.432, 7.208], [-6.165, 1.802, 7.245], [-3.065, 1.801, 7.245], [-0.018, 1.798, 7.243], [-9.214, 1.798, 7.243], [-1.524, 4.461, 7.261], [-7.706, -0.87, 7.262], [-10.784, 2.678, 7.787], [-12.294, 0.012, 7.786], [-3.091, 0.013, 7.829], [-6.141, 0.013, 7.828], [-4.615, 2.657, 7.88], [-13.823, -2.629, 7.902], [-9.252, 0.035, 7.903], [-7.69, 2.698, 7.932], [-1.542, 2.7, 7.932], [-10.823, 2.65, 9.617], [-12.254, -0.014, 9.616], [-6.109, -0.004, 9.669], [-3.124, -0.004, 9.669], [-4.616, 2.594, 9.811], [-13.806, -2.596, 9.844], [-9.272, 0.068, 9.845], [-7.692, 2.741, 9.888], [-1.541, 2.742, 9.887], [-10.81, -0.995, 10.378], [-12.269, 1.67, 10.377], [-4.616, 4.4, 10.379], [-13.756, -0.723, 10.438], [-9.322, 1.941, 10.44], [-7.654, -0.698, 10.447], [-1.578, 4.632, 10.446], [-3.057, 1.688, 10.46], [-6.175, 1.688, 10.461], [-4.62, 3.479, 12.567], [-12.851, 0.327, 12.603], [-10.227, 2.992, 12.606], [-7.048, 0.266, 12.621], [-2.181, 0.269, 12.622], [-1.742, 2.917, 12.682], [-7.493, 2.914, 12.686], [-9.908, 0.31, 12.7], [-13.17, -2.354, 12.701], [-4.616, 0.388, 13.282], [-11.541, -1.006, 14.619], [-11.54, 1.658, 14.618], [-5.984, 1.734, 14.691], [-3.25, 1.736, 14.685], [-0.491, 4.327, 14.681], [-8.742, -1.002, 14.681], [-8.746, 1.662, 14.697], [-0.496, 1.662, 14.694], [-6.01, -0.99, 14.793], [-3.222, 4.34, 14.791], [-10.18, 0.346, 16.718], [-7.386, 3.02, 16.794], [-1.848, 3.021, 16.794], [-12.903, -2.321, 16.714], [-4.614, 0.373, 16.788], [-10.149, 3.01, 16.692], [-7.384, 0.354, 16.717], [-1.849, 0.356, 16.721], [-12.935, 0.344, 16.692], [-4.617, 3.031, 16.771], [-8.782, 1.689, 18.754], [-5.996, -0.967, 18.793], [-0.462, 4.361, 18.762], [-11.545, -0.979, 18.741], [-3.224, 1.693, 18.789], [-11.547, 1.687, 18.74], [-8.773, -0.969, 18.753], [-3.232, 4.362, 18.794], [-0.46, 1.687, 18.759], [-6.003, 1.691, 18.783], [-10.161, 0.35, 20.776], [-7.381, 3.026, 20.787], [-1.842, 3.034, 20.813], [-12.936, -2.305, 20.785], [-4.616, 0.37, 20.825], [-10.162, 3.018, 20.779], [-7.383, 0.362, 20.797], [-1.85, 0.37, 20.831], [-12.93, 0.359, 20.788], [-4.611, 3.032, 20.837], [-8.764, 1.679, 22.79], [-5.992, -0.959, 22.863], [-0.46, 4.378, 22.867], [-11.56, -0.983, 22.816], [-3.237, 1.71, 22.865], [-11.551, 1.679, 22.788], [-8.759, -0.983, 22.814], [-3.225, 4.376, 22.867], [-0.47, 1.705, 22.863], [-6.009, 1.714, 22.867]]}}, {"contact_face": "(110)", "contact_strains_percent": [3.7, -4.7], "area_angstrom2": 65.6, "formula": "C64Ir39Si74Zr13", "electron_barrier_eV": 0.76, "hole_barrier_eV": 2.15, "interface_energy_J_per_m2": 1.29, "rough_electron_barrier_at_the_opposite_face_eV": 1.39, "k_mesh": [6, 2, 1], "largest_force_eV_per_angstrom": 0.133, "relaxation_settled": true, "thickest_mixed_layer_angstrom": 1.6, "contact_atoms": 52, "contact_atoms_over_3.6_angstrom_from_the_semiconductors": 24, "structure_from_the_learned_potential": {"lattice_angstrom": [[0.0, 5.329, 0.0], [-12.307, 0.0, 0.0], [-4.038, -0.642, 34.67]], "species": ["Ir", "Ir", "Ir", "Ir", "Ir", "Ir", "Zr", "Zr", "Zr", "Ir", "Ir", "Ir", "Si", "Ir", "Ir", "Ir", "Ir", "Ir", "Zr", "Si", "Si", "Si", "Si", "Si", "Si", "Si", "C", "C", "C", "C", "C", "C", "C", "C", "Si", "Si", "Si", "Si", "Si", "Si", "Si", "Si", "C", "C", "C", "C", "C", "C", "C", "C", "Si", "Si", "Si", "Si", "Si", "Si", "Si", "Si", "C", "C", "C", "C", "C", "C", "C", "C", "Si", "Si", "Si", "Si", "Si", "Si", "Si", "Si", "C", "C", "C", "C", "C", "C", "C", "C", "Si", "Si", "Si", "Si", "Si", "Si", "Si", "Si", "C", "C", "C", "C", "C", "C", "C", "C", "Si", "Si", "Si", "Si", "Si", "Si", "Si", "Si", "C", "C", "C", "C", "C", "C", "C", "C", "Si", "Si", "Si", "Si", "Si", "Si", "Si", "Si", "C", "C", "C", "C", "C", "C", "C", "C", "Si", "Si", "Si", "Si", "Si", "Si", "Si", "Si", "C", "C", "C", "C", "C", "C", "C", "C", "Si", "Si", "Si", "Si", "Si", "Si", "Si", "Si", "Ir", "Ir", "Ir", "Ir", "Si", "Si", "Ir", "Ir", "Ir", "Zr", "Zr", "Zr", "Ir", "Ir", "Ir", "Ir", "Ir", "Ir", "Ir", "Ir", "Ir", "Zr", "Zr", "Zr", "Ir", "Ir", "Ir", "Ir", "Ir", "Ir", "Ir", "Ir", "Ir", "Zr", "Zr", "Zr"], "cartesian_positions_angstrom": [[-2.912, 0.676, -14.114], [-7.006, 0.629, -14.085], [-11.126, 3.293, -14.09], [-7.003, 3.318, -14.093], [-11.118, 0.621, -14.1], [-2.902, 3.323, -14.077], [-9.038, 1.959, -12.835], [-5.034, 2.01, -12.8], [-0.802, 1.971, -12.739], [-0.83, 4.632, -12.722], [-9.054, 4.597, -12.698], [-4.995, 4.717, -12.547], [-2.932, 0.334, -11.693], [-2.922, 3.283, -11.335], [-11.038, 3.219, -11.27], [-11.086, 0.529, -11.286], [-7.237, 0.699, -11.206], [-6.86, 3.38, -11.175], [-0.97, 4.501, -10.024], [-4.789, 4.033, -10.007], [-9.23, 1.715, -9.999], [-12.276, 1.856, -9.771], [-3.481, 1.688, -9.722], [-5.906, 1.751, -9.66], [-7.98, 4.544, -9.573], [-10.261, 4.521, -9.57], [-4.637, 4.408, -8.008], [-9.229, 1.791, -7.981], [-3.084, 1.757, -7.876], [-12.302, 1.782, -7.871], [-1.525, 4.442, -7.831], [-6.16, 1.769, -7.815], [-10.767, 4.467, -7.79], [-7.686, 4.464, -7.76], [-3.079, 5.293, -7.309], [-1.551, 2.674, -7.263], [-7.701, 2.66, -7.248], [-10.754, 2.669, -7.25], [-6.128, 5.314, -7.238], [-4.617, 2.664, -7.234], [-0.018, 0.004, -7.196], [-9.225, 0.042, -7.181], [-9.229, 0.021, -5.313], [-10.762, 2.662, -5.354], [-6.137, 5.323, -5.344], [-7.703, 2.658, -5.35], [-3.095, 5.319, -5.38], [-4.614, 2.672, -5.346], [-0.002, 0.005, -5.321], [-1.542, 2.653, -5.358], [-10.768, 4.444, -4.712], [-0.003, 1.781, -4.714], [-7.684, 4.441, -4.718], [-9.231, 1.786, -4.7], [-4.61, 4.44, -4.713], [-6.152, 1.775, -4.722], [-1.552, 4.436, -4.731], [-3.079, 1.765, -4.729], [-10.768, 4.441, -2.831], [0.0, 1.776, -2.831], [-7.692, 4.441, -2.831], [-9.23, 1.776, -2.831], [-4.615, 4.441, -2.831], [-6.153, 1.776, -2.831], [-1.538, 4.441, -2.831], [-3.077, 1.776, -2.831], [0.0, 3.553, -2.204], [-1.538, 0.888, -2.204], [-9.23, 3.553, -2.204], [-10.768, 0.888, -2.204], [-6.153, 3.553, -2.204], [-7.692, 0.888, -2.204], [-3.077, 3.553, -2.204], [-4.615, 0.888, -2.204], [0.0, 3.553, -0.317], [-1.538, 0.888, -0.317], [-9.23, 3.553, -0.317], [-10.768, 0.888, -0.317], [-6.153, 3.553, -0.317], [-7.692, 0.888, -0.317], [-3.077, 3.553, -0.317], [-4.615, 0.888, -0.317], [-9.23, 0.0, 0.314], [-10.768, 2.664, 0.314], [-6.153, 5.329, 0.314], [-7.692, 2.664, 0.314], [-3.077, 5.329, 0.314], [-4.615, 2.664, 0.314], [0.0, 0.0, 0.314], [-1.538, 2.664, 0.314], [-9.23, 0.0, 2.206], [-10.768, 2.664, 2.206], [-6.153, 5.329, 2.206], [-7.692, 2.664, 2.206], [-3.077, 5.329, 2.206], [-4.615, 2.664, 2.206], [0.0, 0.0, 2.206], [-1.538, 2.664, 2.206], [0.0, 3.553, 2.831], [-1.538, 0.888, 2.831], [-9.23, 3.553, 2.831], [-10.768, 0.888, 2.831], [-6.153, 3.553, 2.831], [-7.692, 0.888, 2.831], [-3.077, 3.553, 2.831], [-4.615, 0.888, 2.831], [0.003, 3.556, 4.724], [-1.536, 0.892, 4.721], [-9.23, 3.55, 4.73], [-10.765, 0.886, 4.728], [-6.157, 3.554, 4.728], [-7.695, 0.886, 4.731], [-3.077, 3.554, 4.722], [-4.618, 0.89, 4.723], [-10.765, 4.439, 5.352], [0.007, 1.779, 5.339], [-7.696, 4.439, 5.355], [-9.23, 1.776, 5.352], [-4.617, 4.443, 5.337], [-6.159, 1.777, 5.346], [-1.538, 4.445, 5.334], [-3.078, 1.775, 5.336], [-1.54, 4.447, 7.228], [-12.294, 1.782, 7.234], [-3.076, 1.771, 7.232], [-4.615, 4.442, 7.234], [-10.767, 4.44, 7.257], [-6.159, 1.777, 7.25], [-9.232, 1.776, 7.262], [-7.697, 4.44, 7.264], [-1.532, 2.666, 7.821], [-3.08, 5.322, 7.851], [-12.309, 5.337, 7.847], [-4.613, 2.669, 7.846], [-6.15, 5.326, 7.86], [-10.763, 2.666, 7.887], [-7.699, 2.661, 7.88], [-9.237, 0.009, 7.893], [-1.529, 2.678, 9.708], [-4.604, 2.671, 9.746], [-0.012, 0.024, 9.752], [-3.087, 0.014, 9.745], [-10.744, 2.661, 9.79], [-9.246, 0.015, 9.812], [-6.133, 5.311, 9.77], [-7.713, 2.651, 9.805], [-3.061, 1.809, 10.318], [-0.044, 1.794, 10.369], [-1.517, 4.43, 10.343], [-6.109, 1.761, 10.349], [-7.713, 4.433, 10.391], [-10.795, 4.477, 10.396], [-4.632, 4.414, 10.465], [-9.198, 1.759, 10.566], [-2.928, 5.145, 12.079], [-11.044, 2.758, 12.108], [-6.958, 2.712, 12.27], [-6.849, 0.074, 12.305], [-2.878, 2.305, 12.65], [-11.045, 0.337, 12.678], [-8.98, 1.325, 13.379], [-0.817, 1.316, 13.417], [-4.878, 1.377, 13.57], [-0.821, 3.985, 13.644], [-4.954, 4.028, 13.651], [-8.943, 4.008, 13.659], [-11.045, 2.648, 14.857], [-2.843, 5.347, 14.894], [-6.946, 2.667, 14.992], [-6.978, 5.351, 15.003], [-11.039, 5.298, 15.038], [-2.838, 2.692, 15.064], [-4.901, 4.004, 16.381], [-9.002, 3.999, 16.38], [-0.777, 3.999, 16.367], [-4.901, 1.332, 16.376], [-9.014, 1.347, 16.349], [-0.778, 1.335, 16.33], [-2.839, 2.665, 17.791], [-6.956, 2.668, 17.762], [-11.046, 2.668, 17.744], [-2.835, 5.336, 17.73], [-6.967, 5.34, 17.756], [-11.04, 5.332, 17.806], [-4.902, 1.339, 19.19], [-8.991, 1.34, 19.168], [-0.788, 1.332, 19.131], [-4.904, 4.007, 19.137], [-8.987, 4.0, 19.2], [-0.803, 3.998, 19.189]]}, "structure_relaxed_in_r2scan": {"lattice_angstrom": [[0.0, 5.329, 0.0], [-12.307, 0.0, 0.0], [-4.014, -0.666, 34.684]], "species": ["Ir", "Ir", "Ir", "Ir", "Ir", "Ir", "Zr", "Zr", "Zr", "Ir", "Ir", "Ir", "Si", "Ir", "Ir", "Ir", "Ir", "Ir", "Zr", "Si", "Si", "Si", "Si", "Si", "Si", "Si", "C", "C", "C", "C", "C", "C", "C", "C", "Si", "Si", "Si", "Si", "Si", "Si", "Si", "Si", "C", "C", "C", "C", "C", "C", "C", "C", "Si", "Si", "Si", "Si", "Si", "Si", "Si", "Si", "C", "C", "C", "C", "C", "C", "C", "C", "Si", "Si", "Si", "Si", "Si", "Si", "Si", "Si", "C", "C", "C", "C", "C", "C", "C", "C", "Si", "Si", "Si", "Si", "Si", "Si", "Si", "Si", "C", "C", "C", "C", "C", "C", "C", "C", "Si", "Si", "Si", "Si", "Si", "Si", "Si", "Si", "C", "C", "C", "C", "C", "C", "C", "C", "Si", "Si", "Si", "Si", "Si", "Si", "Si", "Si", "C", "C", "C", "C", "C", "C", "C", "C", "Si", "Si", "Si", "Si", "Si", "Si", "Si", "Si", "C", "C", "C", "C", "C", "C", "C", "C", "Si", "Si", "Si", "Si", "Si", "Si", "Si", "Si", "Ir", "Ir", "Ir", "Ir", "Si", "Si", "Ir", "Ir", "Ir", "Zr", "Zr", "Zr", "Ir", "Ir", "Ir", "Ir", "Ir", "Ir", "Ir", "Ir", "Ir", "Zr", "Zr", "Zr", "Ir", "Ir", "Ir", "Ir", "Ir", "Ir", "Ir", "Ir", "Ir", "Zr", "Zr", "Zr"], "cartesian_positions_angstrom": [[-2.908, 0.668, -14.106], [-7.001, 0.643, -14.069], [-11.123, 3.304, -14.113], [-7.006, 3.32, -14.083], [-11.108, 0.638, -14.108], [-2.898, 3.322, -14.087], [-9.033, 1.977, -12.822], [-5.023, 2.008, -12.818], [-0.79, 1.976, -12.75], [-0.834, 4.634, -12.721], [-9.069, 4.617, -12.702], [-4.972, 4.698, -12.536], [-2.949, 0.34, -11.673], [-2.879, 3.268, -11.326], [-11.012, 3.229, -11.251], [-11.093, 0.544, -11.283], [-7.243, 0.681, -11.193], [-6.856, 3.363, -11.163], [-0.964, 4.524, -10.028], [-4.797, 3.999, -10.018], [-9.206, 1.691, -10.011], [-12.289, 1.881, -9.793], [-3.471, 1.712, -9.708], [-5.901, 1.74, -9.661], [-7.982, 4.528, -9.566], [-10.283, 4.55, -9.558], [-4.639, 4.398, -8.017], [-9.227, 1.784, -7.985], [-3.085, 1.753, -7.862], [-12.308, 1.787, -7.89], [-1.523, 4.443, -7.844], [-6.161, 1.761, -7.812], [-10.766, 4.468, -7.774], [-7.688, 4.455, -7.752], [-3.08, 5.289, -7.314], [-1.55, 2.678, -7.269], [-7.698, 2.654, -7.249], [-10.754, 2.668, -7.262], [-6.13, 5.308, -7.242], [-4.622, 2.657, -7.231], [-0.02, 0.006, -7.207], [-9.22, 0.035, -7.177], [-9.228, 0.023, -5.308], [-10.763, 2.661, -5.357], [-6.133, 5.322, -5.342], [-7.703, 2.657, -5.346], [-3.094, 5.316, -5.378], [-4.613, 2.673, -5.342], [-0.004, 0.009, -5.325], [-1.54, 2.654, -5.357], [-10.77, 4.446, -4.719], [-0.003, 1.78, -4.719], [-7.683, 4.441, -4.722], [-9.231, 1.786, -4.703], [-4.608, 4.44, -4.714], [-6.152, 1.773, -4.726], [-1.552, 4.436, -4.733], [-3.077, 1.765, -4.734], [-10.768, 4.441, -2.831], [0.0, 1.776, -2.831], [-7.692, 4.441, -2.831], [-9.23, 1.776, -2.831], [-4.615, 4.441, -2.831], [-6.153, 1.776, -2.831], [-1.538, 4.441, -2.831], [-3.077, 1.776, -2.831], [0.0, 3.553, -2.204], [-1.538, 0.888, -2.204], [-9.23, 3.553, -2.204], [-10.768, 0.888, -2.204], [-6.153, 3.553, -2.204], [-7.692, 0.888, -2.204], [-3.077, 3.553, -2.204], [-4.615, 0.888, -2.204], [0.0, 3.553, -0.317], [-1.538, 0.888, -0.317], [-9.23, 3.553, -0.317], [-10.768, 0.888, -0.317], [-6.153, 3.553, -0.317], [-7.692, 0.888, -0.317], [-3.077, 3.553, -0.317], [-4.615, 0.888, -0.317], [-9.23, 0.0, 0.314], [-10.768, 2.664, 0.314], [-6.153, 5.329, 0.314], [-7.692, 2.664, 0.314], [-3.077, 5.329, 0.314], [-4.615, 2.664, 0.314], [0.0, 0.0, 0.314], [-1.538, 2.664, 0.314], [-9.23, 0.0, 2.206], [-10.768, 2.664, 2.206], [-6.153, 5.329, 2.206], [-7.692, 2.664, 2.206], [-3.077, 5.329, 2.206], [-4.615, 2.664, 2.206], [0.0, 0.0, 2.206], [-1.538, 2.664, 2.206], [0.0, 3.553, 2.831], [-1.538, 0.888, 2.831], [-9.23, 3.553, 2.831], [-10.768, 0.888, 2.831], [-6.153, 3.553, 2.831], [-7.692, 0.888, 2.831], [-3.077, 3.553, 2.831], [-4.615, 0.888, 2.831], [-0.001, 3.557, 4.721], [-1.539, 0.894, 4.718], [-9.234, 3.554, 4.728], [-10.768, 0.888, 4.723], [-6.16, 3.558, 4.724], [-7.697, 0.89, 4.726], [-3.079, 3.558, 4.718], [-4.621, 0.894, 4.719], [-10.772, 4.443, 5.353], [0.002, 1.78, 5.34], [-7.699, 4.444, 5.354], [-9.235, 1.778, 5.351], [-4.618, 4.447, 5.336], [-6.161, 1.783, 5.346], [-1.541, 4.449, 5.338], [-3.081, 1.78, 5.336], [-1.546, 4.455, 7.225], [-12.303, 1.786, 7.229], [-3.082, 1.784, 7.223], [-4.62, 4.451, 7.223], [-10.777, 4.445, 7.253], [-6.165, 1.789, 7.24], [-9.24, 1.781, 7.25], [-7.704, 4.449, 7.257], [-1.537, 2.676, 7.833], [-3.087, 5.336, 7.85], [-12.318, 5.343, 7.865], [-4.618, 2.682, 7.852], [-6.152, 5.336, 7.853], [-10.771, 2.67, 7.877], [-7.709, 2.669, 7.876], [-9.246, 0.012, 7.897], [-1.535, 2.696, 9.707], [-4.61, 2.688, 9.739], [-0.02, 0.034, 9.772], [-3.09, 0.04, 9.742], [-10.752, 2.663, 9.775], [-9.254, 0.012, 9.805], [-6.129, 5.332, 9.747], [-7.725, 2.66, 9.792], [-3.066, 1.833, 10.333], [-0.048, 1.816, 10.372], [-1.54, 4.445, 10.374], [-6.127, 1.78, 10.33], [-7.705, 4.448, 10.387], [-10.801, 4.47, 10.404], [-4.624, 4.432, 10.484], [-9.212, 1.759, 10.553], [-2.9, 5.093, 12.181], [-11.032, 2.747, 12.105], [-6.825, 2.685, 12.329], [-6.818, -0.001, 12.328], [-2.877, 2.241, 12.645], [-11.025, 0.389, 12.748], [-8.901, 1.324, 13.318], [-0.818, 1.29, 13.469], [-4.852, 1.326, 13.632], [-0.787, 3.951, 13.649], [-4.902, 3.981, 13.705], [-8.916, 3.992, 13.695], [-11.003, 2.62, 14.884], [-2.81, 5.298, 14.945], [-6.93, 2.639, 15.046], [-6.938, 5.321, 15.042], [-11.012, 5.272, 15.054], [-2.811, 2.647, 15.08], [-4.87, 3.973, 16.413], [-8.99, 3.986, 16.399], [-0.744, 3.971, 16.378], [-4.858, 1.307, 16.426], [-8.987, 1.327, 16.395], [-0.752, 1.309, 16.383], [-2.802, 2.644, 17.815], [-6.937, 2.654, 17.796], [-11.017, 2.648, 17.774], [-2.802, 5.308, 17.769], [-6.936, 5.314, 17.774], [-11.016, 5.307, 17.832], [-4.882, 1.312, 19.206], [-8.966, 1.316, 19.18], [-0.758, 1.312, 19.157], [-4.863, 3.98, 19.168], [-8.98, 3.98, 19.23], [-0.759, 3.977, 19.221]]}}], "notes_on_the_results": {"notes": ["in 1 of its 2 cells the two crystals have mixed, so the interface isn't abrupt: the barrier there is that of the mixed layer found, and not of the contact's own crystal and face, and the interface energy includes the heat of that reaction, as far as this thin cell and short search let it go", "the search could add or remove atoms at the chemical potentials given, as if from a reservoir, and the interface energy includes what that gained; had the two crystals been their only source, with pure elements left over, the same cells would give 1.73 J/m², or less if those elements reacted in turn"]}, "run_times": ["structure search with the learned potential PET-MAD, 3 runs (80 to 232 atoms): 580 to 1,330 s each on 16 vCPUs (AMD EPYC).", "r²SCAN relaxation in our DFT code, 2 runs (190 to 232 atoms): 902 to 908 s each on 16 vCPUs (Intel Xeon).", "r²SCAN single point in our DFT code (232 atoms): 1,128 s on 16 vCPUs (AMD EPYC).", "r²SCAN single point in our DFT code (190 atoms): 126 s on 16 vCPUs (AMD EPYC)."]}